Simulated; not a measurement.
{"material": "amorphous B₂₇N₂₇H₂₄Si₂₂ at 2.616 g/cm³", "family": "covalent amorphous films", "design": {"base": "Si", "second": "B", "second_percent": 27, "third": "N", "third_percent": 27, "fourth": "H", "fourth_percent": 24, "packing": 101}, "nominal_atomic_percent": {"B": 27.0, "H": 24.0, "N": 27.0, "Si": 22.0}, "method": "One cell of this glass, which learned potentials quenched from the melt and DFT then relaxed. One cell's values scatter about the glass's. Springs hindered gas molecules from forming while it was hot, and where there is Si they also hinder any O from bonding to C or H. The density is an input. So fast a quench leaves far more dangling bonds than a real film has, and the composition may really crystallise or unmix. VASP then calculated the cells in r²SCAN+rVV10 at one k-point, without spin. A cell counts as relaxed if no force is over 0.15 eV/Å. A learned potential proposes how the ions follow a strain or a field, and directions in which it slides are pinned. That can leave one cell's modulus a fifth too high. The moduli are Voigt's averages, an upper bound. Neighbours are counted within 0.4 Å of the sum of their covalent radii but not across four-membered rings, and their means are over the atoms other than hydrogen. The mean bond length averages each kind of bond's median, and leaves out bonds to hydrogen. The formation energy is from the elements' crystals and molecules, whose runs had their own cutoff and k-meshes, with no correction. The electrons' responses are plain r²SCAN's. The spectrum is of independent electrons on a finer mesh, with the empty bands raised by HSE06's shift. The index is at 633 nm, from ε∞ in a finite field, with that spectrum's dispersion. A defect's absorption can pull a cell's index below √ε∞.", "check_against_measurements": {"summary": "Against measurements on deposited films, at their measured densities, this method's mean error, and its root-mean-square error in a change, were: Young's modulus 15% high and 31% (9 cases, and 4 with no value); index 31% high and 76% (10 cases, and 7 with no value); dielectric constant κ 4% low and 23% (13 cases, and 1 with no value). Over amorphous materials of all sorts, they were 1% high and 2% for 50 bond lengths, and 1% high and 13% for 53 coordination numbers. The index did no better than predicting no change. No formation energy or thermal conductivity was compared.", "properties": {"Young's modulus": {"bar": "missed, with an error in a change of 31%, against a bar of 22% and 143% for predicting no change", "least_change_taken_as_resolved": "37%"}, "dielectric constant κ": {"bar": "missed, with an error in a change of 23%, against a bar of 15% and 40% for predicting no change", "least_change_taken_as_resolved": "27%"}, "mean bond length": {"bar": "missed, with an error in a change of 2.7% among films, against a bar of 2% and 22% for predicting no change", "least_change_taken_as_resolved": "4%"}, "mean coordination number": {"bar": "missed, with an error in a change of 13% (15% among films), against a bar of 10% and 69% for predicting no change", "least_change_taken_as_resolved": "17%"}}, "failed": {"refractive index": "an error in a change of 76%, against a bar of 3.5% and 18% for predicting no change"}}, "atoms_in_the_cell": {"B": 32, "H": 28, "N": 32, "Si": 26}, "density_g_per_cm3": 2.616, "youngs_modulus_gpa": 208.332, "mean_coordination": 3.867, "mean_bond_length_angstrom": 1.727, "formation_energy_ev_per_atom": -0.392, "pressure_gpa": 11.46, "bulk_modulus_gpa": 153.84, "shear_modulus_gpa": 81.744, "hse06_gap_between_levels_at_gamma_ev": 0.671, "failures": ["It gave no response to a field. Its ε∞ was very uneven or far too large, as a level in the gap can make it, and is left out."], "structure_from_the_learned_potential": {"cubic_cell_side_angstrom": 9.951, "positions_angstrom": {"B": [[3.855, 0.535, 4.79], [6.946, 1.476, 0.229], [4.561, 6.51, 4.15], [2.6, 4.266, 5.721], [8.949, 3.512, 2.605], [7.334, 3.266, 6.47], [3.56, 7.879, 3.946], [7.409, 4.453, 9.582], [0.163, 0.22, 5.535], [0.385, 9.933, 9.793], [1.169, 5.131, 4.406], [1.564, 6.17, 6.38], [8.745, 3.997, 7.213], [2.064, 1.505, 1.192], [1.49, 6.578, 2.52], [6.399, 2.481, 7.756], [2.098, 9.821, 8.831], [5.948, 4.081, 7.178], [8.117, 2.441, 7.753], [7.388, 5.03, 6.811], [3.155, 4.607, 2.926], [7.381, 8.982, 5.421], [2.167, 1.348, 6.698], [0.45, 8.882, 2.402], [1.852, 8.124, 0.615], [8.246, 5.336, 8.257], [3.104, 3.416, 0.615], [3.526, 2.988, 5.129], [6.536, 5.284, 8.31], [8.969, 6.67, 2.157], [5.932, 3.747, 8.91], [7.319, 2.75, 9.214]], "H": [[0.187, 3.641, 2.766], [4.95, 4.224, 6.608], [5.997, 6.326, 8.462], [4.954, 0.875, 5.248], [4.414, 5.878, 6.704], [0.971, 5.843, 9.072], [4.7, 2.879, 5.255], [9.458, 0.217, 6.52], [3.012, 5.259, 5.193], [0.226, 7.553, 7.702], [2.399, 7.816, 3.722], [4.485, 1.672, 7.992], [5.664, 7.497, 2.374], [7.553, 8.563, 2.498], [0.665, 9.388, 8.672], [1.483, 9.288, 2.812], [0.288, 1.34, 2.229], [5.89, 0.967, 9.944], [8.775, 1.484, 7.512], [5.169, 1.175, 6.597], [9.455, 9.548, 2.714], [9.783, 2.819, 9.485], [8.036, 9.072, 0.626], [0.113, 4.785, 0.25], [7.987, 6.702, 2.845], [9.018, 4.312, 8.463], [4.915, 3.617, 9.489], [7.783, 9.667, 6.614]], "N": [[7.573, 0.2, 4.57], [2.737, 8.769, 9.639], [8.44, 2.119, 2.725], [3.842, 0.653, 3.317], [1.225, 2.249, 7.279], [3.391, 2.068, 1.085], [2.322, 3.553, 9.371], [3.096, 3.169, 3.575], [1.834, 5.384, 3.184], [3.421, 4.54, 1.41], [2.213, 6.974, 1.342], [1.173, 3.774, 4.936], [1.808, 4.831, 7.006], [2.444, 0.11, 7.412], [3.511, 6.001, 9.03], [2.354, 7.236, 6.882], [0.611, 6.173, 5.299], [1.254, 1.655, 2.315], [7.662, 3.01, 5.082], [4.843, 8.259, 7.415], [0.142, 1.38, 4.731], [5.359, 1.297, 7.615], [1.543, 0.987, 9.809], [8.258, 7.753, 5.187], [5.653, 2.765, 2.625], [0.262, 7.383, 2.931], [2.753, 1.544, 5.352], [4.437, 5.256, 3.501], [0.522, 8.752, 0.806], [5.698, 6.843, 4.968], [3.768, 8.934, 5.159], [0.917, 8.941, 5.301]], "Si": [[5.534, 9.521, 8.39], [8.973, 4.824, 1.218], [8.957, 7.799, 0.564], [7.678, 8.998, 7.971], [4.326, 9.214, 0.321], [7.895, 4.425, 4.047], [6.922, 1.709, 2.066], [9.921, 7.631, 4.693], [5.405, 8.356, 5.757], [1.564, 2.209, 3.999], [1.126, 2.435, 8.962], [3.64, 6.112, 0.781], [4.499, 9.161, 2.684], [0.525, 3.634, 6.524], [8.917, 7.149, 8.341], [8.417, 0.466, 9.562], [2.364, 8.779, 6.206], [5.596, 7.337, 0.896], [4.1, 2.139, 2.632], [6.747, 9.635, 3.091], [3.894, 6.857, 7.619], [5.854, 4.416, 3.016], [2.148, 5.077, 8.68], [7.307, 6.268, 5.263], [8.431, 1.661, 4.372], [6.606, 5.395, 1.095]]}}, "structure_relaxed_by_dft": {"cubic_cell_side_angstrom": 9.951, "positions_angstrom": {"B": [[3.867, 0.534, 4.819], [6.99, 1.447, 0.201], [4.528, 6.522, 4.183], [2.615, 4.277, 5.749], [8.929, 3.536, 2.659], [7.278, 3.21, 6.429], [3.542, 7.869, 3.954], [7.505, 4.46, 9.592], [0.173, 0.226, 5.575], [0.393, 9.914, 9.782], [1.174, 5.101, 4.386], [1.53, 6.17, 6.383], [8.739, 3.926, 7.17], [2.079, 1.493, 1.212], [1.502, 6.555, 2.514], [6.35, 2.504, 7.766], [2.056, 9.79, 8.823], [5.941, 4.119, 7.185], [8.08, 2.418, 7.718], [7.427, 4.995, 6.774], [3.161, 4.596, 2.934], [7.415, 8.993, 5.505], [2.172, 1.333, 6.71], [0.444, 8.846, 2.364], [1.829, 8.085, 0.592], [8.316, 5.301, 8.235], [3.122, 3.42, 0.621], [3.53, 2.991, 5.145], [6.581, 5.317, 8.27], [8.94, 6.645, 2.113], [5.971, 3.79, 8.923], [7.325, 2.738, 9.198]], "H": [[0.159, 3.783, 2.489], [4.929, 4.298, 6.633], [6.066, 6.376, 8.416], [4.956, 0.828, 5.331], [4.404, 5.94, 6.694], [0.937, 5.866, 9.074], [4.706, 2.852, 5.277], [9.586, 0.245, 6.637], [3.003, 5.28, 5.219], [0.158, 7.649, 7.677], [2.387, 7.798, 3.685], [4.424, 1.77, 8.114], [5.642, 7.363, 2.374], [7.569, 8.62, 2.469], [0.709, 9.361, 8.649], [1.492, 9.244, 2.759], [0.297, 1.319, 2.258], [5.938, 0.892, 9.945], [8.688, 1.41, 7.488], [5.016, 1.247, 6.665], [9.465, 9.529, 2.697], [9.766, 2.814, 9.467], [7.995, 9.05, 0.585], [0.313, 4.659, 0.41], [7.911, 6.699, 2.734], [9.23, 4.394, 8.325], [4.956, 3.722, 9.537], [8.031, 9.616, 6.555]], "N": [[7.506, 0.174, 4.568], [2.716, 8.731, 9.63], [8.484, 2.132, 2.699], [3.903, 0.661, 3.35], [1.242, 2.243, 7.293], [3.4, 2.073, 1.103], [2.309, 3.559, 9.393], [3.117, 3.166, 3.588], [1.831, 5.348, 3.156], [3.477, 4.545, 1.411], [2.227, 6.963, 1.338], [1.154, 3.742, 4.905], [1.776, 4.824, 7.004], [2.43, 0.093, 7.402], [3.509, 5.981, 9.019], [2.299, 7.245, 6.904], [0.624, 6.165, 5.266], [1.255, 1.666, 2.334], [7.535, 2.96, 5.027], [4.798, 8.292, 7.464], [0.103, 1.393, 4.771], [5.259, 1.369, 7.675], [1.548, 0.97, 9.827], [8.255, 7.738, 5.155], [5.689, 2.801, 2.575], [0.233, 7.341, 2.882], [2.75, 1.53, 5.356], [4.446, 5.26, 3.532], [0.497, 8.714, 0.779], [5.681, 6.885, 5.0], [3.749, 8.919, 5.154], [0.882, 8.943, 5.277]], "Si": [[5.462, 9.591, 8.427], [9.012, 4.844, 1.139], [8.907, 7.798, 0.51], [7.586, 8.994, 7.886], [4.275, 9.161, 0.352], [7.892, 4.379, 4.071], [6.947, 1.702, 2.046], [9.916, 7.615, 4.657], [5.381, 8.382, 5.811], [1.573, 2.194, 4.015], [1.127, 2.421, 8.976], [3.649, 6.124, 0.768], [4.478, 9.134, 2.702], [0.525, 3.59, 6.49], [8.859, 7.161, 8.286], [8.442, 0.445, 9.452], [2.332, 8.772, 6.186], [5.651, 7.375, 0.887], [4.13, 2.146, 2.653], [6.72, 9.648, 3.067], [3.849, 6.886, 7.626], [5.825, 4.459, 2.954], [2.114, 5.082, 8.686], [7.279, 6.299, 5.26], [8.392, 1.619, 4.357], [6.398, 5.326, 0.934]]}}, "run_times": ["melt and quenches on learned NEPs in LAMMPS, and an anneal on PET-MAD-S 1.6, 6 runs (118 to 123 atoms): 6,238 to 6,850 s each on 4 vCPUs (AMD EPYC).", "r²SCAN+rVV10 relaxation in VASP, 5 runs (118 to 123 atoms): 349 to 956 s each on 16 vCPUs (AMD EPYC, Intel Xeon).", "r²SCAN response to a field in VASP, 3 runs (118 to 123 atoms): 480 to 1,292 s each on 16 vCPUs (Intel Xeon).", "r²SCAN+rVV10 force constants in VASP, 3 runs (118 to 123 atoms): 428 to 759 s each on 16 vCPUs (AMD EPYC, Intel Xeon).", "r²SCAN+rVV10 elastic constants in VASP, 5 runs (118 to 123 atoms): 488 to 995 s each on 16 vCPUs (AMD EPYC, Intel Xeon).", "HSE06 levels in VASP, 3 runs (118 to 123 atoms): 53 to 98 s each on 16 vCPUs (AMD EPYC, Intel Xeon).", "r²SCAN optical spectrum in VASP, 3 runs (118 to 123 atoms): 235 to 416 s each on 16 vCPUs (AMD EPYC, Intel Xeon)."]}